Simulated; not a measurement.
{"formula": "Cr4AsP3", "space_group": "Pmm2", "property": "relaxed structure and formation energy", "method": {"name": "r²SCAN", "program": "dft", "known_error": "On magnetic metals in our tests, it missed measured formation enthalpies by 0.08 eV per atom and volumes by 2% on average. Its competing phases and elements may have used any of our builds. Put on one zero, their energies agreed within 0.13 meV per atom in nine of ten, but about one magnetic run in fifty ended in another state."}, "notes": ["A learned potential took the relaxation's first steps, and DFT finished it. No distortion of lower symmetry was looked for, except any that an order of spins or orbitals brings, so the crystal may be unstable against one.", "The hull is built from a list of measured and predicted phases of these elements, in the same method. Most of those were relaxed by a learned potential and then loosely by DFT, which in a few left the potential's cell as it was.", "In our tests the cohesive energies of 22 transition metals missed by 0.4 eV per atom on average, and a compound carries its elements' errors in proportion.", "The states at the Fermi level are averaged over about 0.1 eV.", "A label such as Cr1 counts that element's sites, in the structure's order.", "Our list of phases has no other structure of this formula, so none was compared.", "r²SCAN puts the magnetic metals Cr, Fe and Co too low in energy beside many of their compounds, so one that has been made can seem unstable, most of all where that element is among its competing phases. In our tests, the formation energies of CoSb, Co₂P, Zr₂Co, HfCo₂, FeGe, FeSi and Cr₃Si lay about 0.1 to 0.2 eV per atom above measured ones, but those of Pt's alloys with Cr or Fe (CrPt₃, FePt, FePt₃ and Fe₃Pt) lay about as far below.", "r²SCAN can give a metal moments that are too large, or that the real one lacks, and can choose the wrong order.", "r²SCAN's large moments on Cr made several metals' volumes over 5% too large in our tests."], "structure": {"cell": {"a": 3.556, "b": 5.769, "c": 5.86}, "sites": [["Cr", "2g", 0, 0.2592, 0], ["Cr", "2h", 0.5, 0.2614, 0.4813], ["As", "1a", 0, 0, 0.6534], ["P", "1b", 0, 0.5, 0.3388], ["P", "1c", 0.5, 0, 0.1552], ["P", "1d", 0.5, 0.5, 0.8357]], "relaxed_in": "r²SCAN", "before_relaxation": {"source": "a calculated one from the Open Quantum Materials Database", "space_group": "Pmm2", "cell": {"a": 3.108, "b": 6.067, "c": 5.423}, "sites": [["Cr", "2g", 0, 0.2551, 0], ["Cr", "2h", 0.5, 0.2585, 0.4723], ["As", "1a", 0, 0, 0.6554], ["P", "1b", 0, 0.5, 0.3207], ["P", "1c", 0.5, 0, 0.1527], ["P", "1d", 0.5, 0.5, 0.8181]]}}, "values": {"formation_energy_eV_per_atom": -0.513, "energy_above_hull_meV_per_atom": 17, "cohesive_energy_eV_per_atom": 3.88, "band_gap_eV": 0.0, "states_at_fermi_level_per_eV_per_atom": 0.36, "unenhanced_sommerfeld_coefficient_mJ_per_K2_per_mol_of_atoms": 0.84, "density_g_per_cm3": 5.19, "volume_Å3_per_atom": 15.02, "magnetic_order": "antiferromagnetic", "kind_of_order_is_decided_in_this_method": true, "net_moment_μB_per_formula_unit": 0.0, "dimensions_of_bonding": 3, "is_polar": true, "nearest_neighbours_Å": {"Cr–P": 2.4, "Cr–As": 2.52}, "neighbours": {"Cr1": "5 P (1 at 2.42, 2 at 2.45 and 2 at 2.49 Å), 1 As at 2.52 Å and 2 Cr at 2.78 and 2.99 Å [CrP₅As octahedron, angles 86 to 93°]", "Cr2": "4 P (2 at 2.40, 1 at 2.43 and 1 at 2.49 Å), 2 As at 2.54 Å and 2 Cr at 2.75 and 3.02 Å [CrP₄As₂ octahedron, angles 87 to 96°]", "As": "6 Cr (2 at 2.52 and 4 at 2.54 Å)", "P1": "6 Cr (4 at 2.40 and 2 at 2.42 Å)", "P2": "6 Cr (2 at 2.43 and 4 at 2.49 Å)", "P3": "6 Cr (4 at 2.45 and 2 at 2.49 Å)"}, "lowest_mixture_of_other_formulas": [{"formula": "CrP", "space_group": "Pnma", "share_of_atoms": 0.75, "formation_energy_eV_per_atom": -0.571, "structure_is_from": "the Materials Project"}, {"formula": "CrAs", "space_group": "P6_3/mmc", "share_of_atoms": 0.25, "formation_energy_eV_per_atom": -0.404, "structure_is_from": "the Materials Project"}], "energy_above_that_mixture_meV_per_atom": 17}, "notes_on_the_results": {"notes": ["Through its 1 As and 5 P, Cr1 shares faces with 2 Cr, edges with 6 Cr, and corners with 12 Cr (Cr–P/As–Cr 128 to 137°). Through its 2 As and 4 P, Cr2 shares faces with 2 Cr, edges with 6 Cr, and corners with 12 Cr (Cr–P/As–Cr 128 to 139°).", "The formation energy is relative to antiferromagnetic bcc Cr, black As (not its usual form) and black P (measured enthalpies usually start from red P or else from white P, which lies higher)."]}, "run_times": {"relaxation_and_ground_state": ["The learned potential PET-OMat, first guess at the structure, which DFT may not use (8 atoms): 10 s on 4 vCPUs (AMD EPYC).", "r²SCAN single point, 6 runs (8 atoms, spin-polarised): from 26 s (90 k-points) to 4.7 min (448 k-points, light settings) on 4 vCPUs (AMD EPYC), summing to 12 min.", "r²SCAN relaxation, 30 runs (spin-polarised): from 10 s (8 atoms, 320 k-points, 3 steps) to 64 s (16 atoms, 6×6×6 k-mesh, 9 steps) on 16 vCPUs, summing to 15 min.", "r²SCAN single point, 12 runs (8 atoms, light settings): from 11 s (450 k-points) to 34 s (448 k-points, spin-polarised) on 4 vCPUs (AMD EPYC), summing to 4.5 min.", "r²SCAN single point, 52 runs (spin-polarised): from 8 s (16 atoms, 192 k-points, light settings) to 77 s (8 atoms, 896 k-points) on 16 vCPUs, summing to 16 min.", "r²SCAN single point with band energies (16 atoms, 360 k-points, bands at 179 k-points, spin-polarised): 64 s on 16 vCPUs (AMD EPYC).", "Together these used 9.7 vCPU-hours."]}}